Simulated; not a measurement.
{"material": "amorphous SiO₂/largely crystalline HfO₂ with an oxide layer of 75% Ta and 25% Ce", "family": "dipole layers between amorphous silica and largely crystalline hafnia", "design": {"dopant": "Ce", "codopant": "Ta", "share": 75}, "added_cations_1e14_per_cm2": {"Ce": 1.81, "Ta": 5.44}, "method": "Learned potentials made this structure. NEP89 quenched the two films, and PET-MAD relaxed them, and then, with every mass set to 25 u, melted the middle of the stack at 5000 K, held it at 3200 K for 4.5 ps, cooled it to 1400 K in 9 ps and then to 100 K, and relaxed it. r²SCAN at 500 eV (PAW, Γ point, dipole correction) then relaxed it for up to 12 steps, towards 0.12 eV/Å. Atoms tagged 0 stayed where the potentials put them, and those tagged 2 moved as one body. The undoped stacks' and crystalline oxides' values were calculated beforehand in the DFT code, with the same PAW files. A threshold shift is the vacuum step of a blank, which is the same stack with a layer of HfO₂, less this stack's.", "check_against_measurements": "This method missed its check: for six elements, differences between mean shifts were 0.32 V off, where 0.25 was allowed and predicting no change gives 0.44. That supports a large change's direction, and not its size. The other quantities are unchecked. No measured shift was compared for Ce.", "limits": "There is no silicon channel, gate metal or fixed charge, and the layer was put at the interface by hand. The potentials have no explicit long-range electrostatics. PET-MAD's energies favour large dipoles more than r²SCAN's do, so it probably exaggerates differences between layers. The slab's free faces can set its gap. The melt's height is fixed by an assumed volume for each oxide, which the added thickness mostly repeats.", "note": "This is one small glass. Its step scatters from glass to glass by 0.6 to 1.2 V, depending on the layer, so only the mean of many is a prediction. A state's shares are as the DFT code divides it among the atoms, and another division would give other shares.", "zero_of_the_shifts": "The blank only adds HfO₂ to HfO₂, which should shift nothing, yet its vacuum step lies 0.26 ± 0.05 V from that of the stack with no layer, for an unknown cause. So the zero of these shifts is unsure by about that much, and those from the blank were mostly more negative than the measured ones.", "threshold_shift_of_all_cells_V": {"mean": -0.377, "standard_error": 0.063, "cells": 125, "mean_from_the_stack_with_no_layer": -0.113}, "r2SCAN": {"vacuum_step_hafnia_less_silica_eV": -0.594, "slab_gap_eV": 1.162, "highest_filled_state_shares": {"Si": 0.0, "O": 0.95, "Hf": 0.05, "Ta": 0.0, "Ce": 0.0}, "lowest_empty_state_shares": {"Si": 0.0, "O": 0.03, "Hf": 0.0, "Ta": 0.0, "Ce": 0.97}, "threshold_shift_V": -0.258, "largest_force_left_eV_per_angstrom": 0.419, "dopants": {"Ce": {"effective_coordination_number": 4.14, "oxygen_bond_angstrom": 2.22, "share_of_its_oxygens_on_Si": 0.11, "share_of_its_oxygens_on_Hf": 0.89}, "Ta": {"effective_coordination_number": 5.35, "oxygen_bond_angstrom": 1.958, "share_of_its_oxygens_on_Si": 0.15, "share_of_its_oxygens_on_Hf": 0.69}}, "Si_O_Si_bridges": 45, "oxygens_on_one_Si": 6, "O_O_bonds": 0}, "structure_from_the_learned_potentials": {"cell_angstrom": [10.5, 10.5, 30.0], "elements": "Si O Si O O O O O O Si O O O O Si Si O Si O Si O O O O Si O Si Si O O Si O O Si Si Si O O O Si O Si O O O Si Si Si Si O O O O O O O O O O O Si Si O O Si O O Si O O O O O O O Hf Hf O O Hf O O O Hf O O Hf O Hf O O Hf O Hf O O Hf Hf O O Hf O O Hf O O O O Hf Hf Hf O O O O O Hf O Hf O O O O O O O O Hf Hf O O O Hf Hf Hf O O O O O O Hf Hf O Ta O O O O O Ta O Ce Ta O O O Ce O O O O Ta O Ta O O O Ta O O", "tags": "000101000011010100011110011110011111011001010010000110010001110111100011112121111121212121212111112212112121222211122122222112111221221212221222111111111111111111111111111", "positions_angstrom": [[9.522, 5.212, 6.631], [1.116, 10.161, 7.842], [8.882, 2.516, 6.625], [2.139, 1.055, 12.65], [2.77, 6.05, 5.799], [7.449, 0.834, 12.98], [8.828, 3.955, 5.848], [6.67, 3.954, 9.197], [2.35, 8.626, 5.917], [1.227, 9.735, 6.252], [0.806, 7.32, 10.128], [2.836, 1.089, 15.559], [7.623, 1.512, 6.358], [4.479, 8.315, 10.246], [9.323, 7.994, 6.571], [3.414, 4.482, 9.382], [2.025, 3.406, 5.537], [4.542, 7.228, 9.082], [2.175, 1.933, 7.587], [2.744, 0.064, 11.536], [8.444, 1.131, 10.62], [0.162, 1.368, 9.278], [2.78, 4.454, 13.239], [5.944, 7.46, 8.263], [6.15, 8.318, 6.883], [4.24, 10.16, 12.012], [8.967, 7.484, 12.255], [9.924, 8.012, 9.646], [2.656, 0.65, 9.989], [8.635, 5.38, 7.999], [1.447, 2.0, 6.13], [6.531, 9.781, 11.075], [6.079, 2.019, 11.079], [8.59, 10.216, 13.67], [9.185, 4.563, 12.065], [1.88, 4.981, 11.992], [1.71, 0.561, 5.409], [4.238, 3.129, 9.654], [5.473, 7.694, 12.597], [3.375, 7.465, 6.367], [9.518, 6.581, 5.789], [7.073, 0.769, 11.374], [7.717, 8.217, 6.463], [4.38, 5.748, 9.69], [3.365, 7.484, 7.993], [2.111, 4.739, 6.513], [1.324, 7.735, 11.603], [8.258, 4.146, 8.974], [6.875, 0.624, 7.524], [3.033, 4.495, 7.808], [9.944, 7.774, 8.077], [6.216, 8.617, 15.928], [8.588, 3.371, 12.967], [5.924, 9.937, 6.976], [8.842, 2.826, 8.222], [9.942, 9.575, 9.995], [4.935, 7.755, 5.912], [0.576, 4.932, 7.011], [10.242, 9.147, 5.883], [1.929, 9.185, 11.547], [9.312, 0.446, 9.447], [5.759, 2.674, 9.614], [5.98, 1.523, 8.516], [8.74, 7.47, 10.627], [5.21, 8.91, 11.573], [8.889, 4.357, 10.462], [8.287, 8.746, 13.028], [1.67, 0.915, 8.74], [10.326, 1.927, 6.253], [8.086, 10.448, 8.369], [2.23, 4.458, 10.489], [2.334, 6.573, 12.08], [4.936, 6.507, 21.022], [8.525, 5.973, 12.654], [1.418, 4.689, 24.586], [7.251, 2.689, 14.274], [8.423, 6.134, 23.056], [8.503, 1.016, 20.923], [0.256, 0.676, 16.12], [1.268, 4.847, 18.362], [1.38, 1.199, 20.939], [9.614, 1.373, 18.656], [6.666, 2.299, 22.58], [10.138, 2.273, 20.465], [1.411, 2.246, 24.524], [4.374, 3.792, 20.08], [3.166, 3.542, 24.163], [8.639, 3.556, 20.133], [6.668, 3.548, 24.167], [6.32, 4.386, 14.073], [4.921, 9.94, 24.583], [9.987, 7.377, 20.47], [10.165, 7.541, 22.565], [3.28, 7.284, 20.315], [4.808, 1.126, 20.846], [7.895, 7.394, 18.524], [8.216, 10.087, 19.547], [3.055, 2.356, 20.403], [6.671, 10.268, 22.77], [8.424, 9.946, 24.581], [9.466, 7.987, 17.56], [3.171, 5.012, 22.771], [1.271, 3.54, 19.858], [6.804, 7.184, 20.232], [10.167, 10.268, 22.759], [6.232, 9.26, 19.924], [3.166, 2.291, 22.575], [10.147, 8.989, 19.141], [4.921, 0.883, 23.061], [10.171, 8.795, 24.149], [1.418, 0.88, 23.048], [10.16, 2.295, 22.569], [8.326, 2.591, 15.915], [3.56, 1.424, 18.649], [8.475, 6.156, 20.962], [8.419, 2.253, 24.532], [4.921, 6.131, 23.059], [6.494, 5.198, 19.388], [3.172, 8.794, 24.153], [6.681, 7.547, 22.574], [3.174, 7.54, 22.57], [3.173, 10.264, 22.762], [4.915, 4.692, 24.591], [6.616, 0.79, 18.513], [1.402, 6.668, 20.911], [1.42, 7.498, 24.518], [0.966, 2.735, 14.619], [4.253, 2.086, 16.706], [4.522, 7.898, 16.773], [8.43, 7.503, 24.531], [6.67, 5.019, 22.777], [4.942, 7.308, 18.649], [8.419, 0.887, 23.054], [1.42, 6.126, 23.052], [4.81, 5.085, 18.288], [4.914, 2.249, 24.536], [8.401, 8.64, 20.88], [4.926, 7.499, 24.529], [8.42, 4.697, 24.588], [10.17, 5.013, 22.767], [2.928, 5.835, 18.866], [6.676, 8.796, 24.159], [10.166, 3.543, 24.158], [1.422, 9.94, 24.573], [2.275, 3.936, 15.146], [0.12, 3.643, 17.18], [3.644, 7.453, 14.834], [8.013, 10.388, 15.143], [0.05, 7.674, 12.606], [4.773, 10.024, 17.355], [1.691, 7.702, 15.424], [1.723, 9.318, 14.441], [6.644, 3.14, 20.092], [6.707, 10.311, 16.563], [10.062, 0.288, 13.545], [4.072, 3.409, 15.116], [10.33, 7.747, 15.78], [4.981, 5.974, 13.994], [0.306, 4.722, 12.227], [1.633, 5.707, 15.458], [8.339, 9.766, 17.475], [4.998, 5.944, 16.404], [4.794, 10.388, 19.327], [2.713, 3.793, 17.137], [9.812, 2.025, 16.902], [2.435, 8.122, 17.039], [10.477, 6.401, 18.545], [5.925, 1.373, 15.643], [1.384, 0.708, 14.418], [5.515, 3.301, 17.729], [3.435, 9.23, 19.874]]}, "structure_after_r2SCAN": {"cell_angstrom": [10.5, 10.5, 30.0], "elements": "Si O Si O O O O O O Si O O O O Si Si O Si O Si O O O O Si O Si Si O O Si O O Si Si Si O O O Si O Si O O O Si Si Si Si O O O O O O O O O O O Si Si O O Si O O Si O O O O O O O Hf Hf O O Hf O O O Hf O O Hf O Hf O O Hf O Hf O O Hf Hf O O Hf O O Hf O O O O Hf Hf Hf O O O O O Hf O Hf O O O O O O O O Hf Hf O O O Hf Hf Hf O O O O O O Hf Hf O Ta O O O O O Ta O Ce Ta O O O Ce O O O O Ta O Ta O O O Ta O O", "tags": "000101000011010100011110011110011111011001010010000110010001110111100011112121111121212121212111112212112121222211122122222112111221221212221222111111111111111111111111111", "positions_angstrom": [[9.522, 5.212, 6.631], [1.116, 10.161, 7.842], [8.882, 2.516, 6.625], [2.189, 1.124, 12.556], [2.77, 6.05, 5.799], [7.427, 0.852, 12.874], [8.828, 3.955, 5.848], [6.67, 3.954, 9.197], [2.35, 8.626, 5.917], [1.227, 9.735, 6.252], [0.831, 7.352, 10.123], [2.653, 1.831, 15.432], [7.623, 1.512, 6.358], [4.456, 8.325, 10.232], [9.323, 7.994, 6.571], [3.406, 4.488, 9.375], [2.025, 3.406, 5.537], [4.542, 7.228, 9.082], [2.175, 1.933, 7.587], [2.797, 0.053, 11.511], [8.417, 1.161, 10.564], [0.172, 1.387, 9.275], [2.58, 4.297, 13.207], [5.944, 7.46, 8.263], [6.15, 8.318, 6.883], [4.284, 10.147, 12.009], [8.986, 7.54, 12.287], [9.941, 8.037, 9.648], [2.679, 0.608, 9.957], [8.635, 5.38, 7.999], [1.447, 2.0, 6.13], [6.541, 9.753, 11.012], [6.039, 2.008, 11.048], [8.604, 10.343, 13.588], [9.144, 4.635, 12.028], [1.818, 4.962, 11.952], [1.71, 0.561, 5.409], [4.224, 3.136, 9.638], [5.503, 7.645, 12.552], [3.375, 7.465, 6.367], [9.518, 6.581, 5.789], [7.04, 0.758, 11.287], [7.717, 8.217, 6.463], [4.375, 5.748, 9.692], [3.365, 7.484, 7.993], [2.111, 4.739, 6.513], [1.354, 7.731, 11.603], [8.258, 4.146, 8.974], [6.875, 0.624, 7.524], [3.033, 4.495, 7.808], [9.944, 7.774, 8.077], [6.346, 8.892, 15.767], [8.618, 3.383, 12.865], [5.924, 9.937, 6.976], [8.842, 2.826, 8.222], [9.962, 9.604, 9.982], [4.935, 7.755, 5.912], [0.576, 4.932, 7.011], [10.242, 9.147, 5.883], [1.975, 9.177, 11.594], [9.317, 0.464, 9.43], [5.745, 2.684, 9.596], [5.98, 1.523, 8.516], [8.77, 7.526, 10.656], [5.233, 8.872, 11.561], [8.866, 4.424, 10.436], [8.333, 8.816, 13.084], [1.67, 0.915, 8.74], [10.326, 1.927, 6.253], [8.086, 10.448, 8.369], [2.203, 4.46, 10.456], [2.336, 6.535, 12.088], [4.951, 6.74, 20.794], [8.515, 6.033, 12.67], [1.442, 4.936, 24.366], [7.285, 2.722, 14.166], [8.447, 6.381, 22.836], [8.6, 1.236, 20.64], [0.222, 0.722, 15.951], [1.378, 5.138, 18.212], [1.414, 1.448, 20.708], [9.79, 1.943, 18.271], [6.69, 2.545, 22.36], [10.197, 2.528, 20.224], [1.436, 2.492, 24.303], [4.406, 4.036, 19.867], [3.191, 3.788, 23.942], [8.678, 3.826, 20.057], [6.692, 3.795, 23.946], [6.279, 4.348, 13.848], [4.945, 10.186, 24.362], [10.006, 7.593, 20.265], [10.189, 7.788, 22.345], [3.29, 7.562, 20.164], [4.822, 1.349, 20.64], [7.931, 7.584, 18.323], [8.219, 10.254, 19.375], [3.088, 2.608, 20.205], [6.695, 10.515, 22.549], [8.448, 10.193, 24.36], [9.486, 8.202, 17.356], [3.195, 5.259, 22.55], [1.316, 3.816, 19.67], [6.825, 7.39, 20.021], [10.192, 10.514, 22.539], [6.253, 9.465, 19.685], [3.19, 2.538, 22.354], [10.144, 9.213, 18.952], [4.945, 1.129, 22.84], [10.195, 9.042, 23.928], [1.443, 1.126, 22.828], [10.184, 2.542, 22.349], [8.421, 2.941, 15.772], [3.63, 1.668, 18.446], [8.507, 6.382, 20.746], [8.443, 2.5, 24.312], [4.945, 6.377, 22.839], [6.537, 5.412, 19.205], [3.197, 9.04, 23.932], [6.705, 7.793, 22.354], [3.199, 7.786, 22.35], [3.197, 10.511, 22.542], [4.939, 4.938, 24.37], [6.634, 1.027, 18.319], [1.424, 6.895, 20.704], [1.445, 7.745, 24.298], [0.591, 2.831, 14.502], [4.331, 2.464, 16.608], [4.644, 8.129, 16.545], [8.455, 7.749, 24.311], [6.694, 5.265, 22.557], [5.024, 7.504, 18.41], [8.443, 1.133, 22.834], [1.444, 6.372, 22.832], [4.814, 5.334, 18.125], [4.938, 2.495, 24.316], [8.398, 8.845, 20.702], [4.95, 7.746, 24.309], [8.444, 4.943, 24.367], [10.194, 5.259, 22.546], [2.974, 6.144, 18.727], [6.7, 9.043, 23.938], [10.191, 3.789, 23.938], [1.446, 10.186, 24.353], [2.114, 3.93, 15.158], [0.61, 3.915, 16.741], [3.713, 7.677, 14.682], [8.111, 10.808, 15.041], [0.083, 7.715, 12.614], [4.8, 10.229, 17.16], [1.801, 7.858, 15.31], [1.831, 9.595, 14.469], [6.71, 3.382, 19.855], [6.748, 10.585, 16.444], [10.09, 0.382, 13.336], [4.064, 3.855, 15.066], [10.432, 7.894, 15.624], [4.794, 5.831, 13.979], [0.244, 4.826, 12.142], [1.813, 5.834, 15.344], [8.367, 9.981, 17.318], [5.13, 6.158, 16.191], [4.809, 10.614, 19.13], [3.001, 4.109, 17.204], [10.044, 2.359, 16.469], [2.533, 8.273, 16.916], [10.51, 6.623, 18.339], [5.912, 1.628, 15.486], [1.285, 0.892, 14.257], [5.676, 3.555, 17.583], [3.443, 9.482, 19.675]]}, "run_times": ["melt and quench of 2 cells with the learned potential PET-MAD, 64 runs (171 atoms): 2,213 to 5,624 s each on 4 vCPUs (AMD EPYC, Intel Xeon).", "r²SCAN relaxation, 128 runs (171 atoms): 453 to 12,162 s each on 16 vCPUs (AMD EPYC, Intel Xeon).", "HSE06 single point, 4 runs (171 atoms): 829 to 1,451 s each on 16 vCPUs (Intel Xeon)."]}